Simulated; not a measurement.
{"formula": "Sc2Rh3In", "space_group": "P-3m1", "property": "phonon-limited electrical resistivity", "method": {"name": "Harmonic phonons and their coupling to the electrons by linear response in r²SCAN, without spin–orbit coupling, and then the Boltzmann equation, whose result our own script scales to the converged plasma energy", "program": "dft", "known_error": "In our tests it gave 0.35 to 1.6 times the measured resistivities of 37 compounds, and typically 0.85 times."}, "notes": ["The mesh of phonons stands for a supercell 11 Å wide. The electrons' smearing of 0.4 eV, with which the phonons were calculated, can hide a weak charge-density wave. For the sums over the Fermi surface, the phonons and their coupling were interpolated onto a much denser mesh.", "The resistivity that is given without an axis is the inverse of the conductivity's mean over directions, the mean free path is a mean too, and the plasma energy a root mean square.", "In our tests on 20 superconductors, λ in r²SCAN was typically 1.5 times the value inferred from experiment."], "caution": "Some of these results are doubtful; see the notes after them.", "values": {"resistivity_300K_microohm_cm": 18, "resistivity_by_axis_300K_microohm_cm": {"a": 17, "c": 18}, "resistivity_rise_300K_percent_per_K": 0.37, "resistivity_77K_microohm_cm": 2.6, "resistivity_of_8nm_wire_along_best_of_three_axes_300K_microohm_cm": 77, "current_weighted_mean_free_path_300K_nm": 29, "drude_lifetime_300K_fs": 59, "electronic_thermal_conductivity_by_wiedemann_franz_300K_W_per_m_K": 42, "plasma_energy_eV": 2.2, "plasma_energy_by_axis_eV": {"a": 2.2, "c": 2.1}, "root_mean_square_fermi_speed_1e6_m_per_s": 0.4, "states_of_both_spins_at_fermi_level_per_eV_per_atom": 0.18, "electron_phonon_coupling_lambda": 0.07, "transport_electron_phonon_coupling": 0.07, "phonon_energy_below_which_half_of_the_transport_coupling_lies_meV": 18, "phonon_energy_below_which_half_of_the_resistivity_at_77K_lies_meV": 15}, "structure": {"cell": {"a": 4.53, "c": 11.069}, "sites": [["Sc", "1a", 0, 0, 0], ["Sc", "1b", 0, 0, 0.5], ["Sc", "2d", "1/3", "2/3", 0.1722], ["Rh", "2c", 0, 0, 0.2467], ["Rh", "2d", "1/3", "2/3", 0.4183], ["Rh", "2d", "1/3", "2/3", 0.9196], ["In", "2d", "1/3", "2/3", 0.6673]], "relaxed_in": "r²SCAN", "starting_structure": "a calculated one from the Alexandria database"}, "ground_state": {"method": "r²SCAN", "program": "dft", "energy_above_hull_meV_per_atom": 8, "magnetic_order": "none"}, "notes_on_the_results": {"notes": ["The ground state is a semimetal, whose bands overlap by under 0.5 eV, so the values depend strongly on where the functional puts the bands' edges. Two such crystals that we compared with measurements got only about a third of their measured resistivities.", "In μΩ cm, the resistivity is 1207 times the transport coupling, λ_tr, over the square of the plasma energy in eV, times 0.95 for how fully 300 K excites the phonons, and times 1.01 for the rest: the current favours the states that scatter least, and the bands change within kT of the Fermi level. The rise with temperature and the value at 77 K are by Ziman's formula, which at 77 K lay 10 to 80% above the full Boltzmann equation in our tests.", "The wire is a square one along a, the best of three directions at right angles, whose walls scatter every electron diffusely. Wires in other directions may differ: in our two tests on cubic metals, they gave up to 7% more in NiAl, and about twice as much in ReO₃.", "The mean free path isn't scaled to the converged plasma energy, and its convergence with the mesh for the Fermi surface wasn't checked. With an eighth of the points on the mesh for the Fermi surface, the resistivity comes out 11% lower, and changes by up to 12% along single directions, and the wire's differs by 22%. That is usually mostly the coarser mesh's own error, and no error bar. The density of states on the mesh for the Fermi surface is 4% below the converged one, so λ is probably about as much too low. The figure that is given for the states at the Fermi level is the converged one, and not the mesh's. The phonons' own mesh wasn't refined. The phonons were calculated directly at none of the wavevectors that would double the primitive cell, so an instability there could be missed."]}, "run_times": {"this_property": ["r²SCAN single point, 2 runs (12 atoms): 5 s (50 k-points) and 55 s (605 k-points) on 4 vCPUs (AMD EPYC).", "r²SCAN relaxation (12 atoms, 243 k-points, 2 steps): 8 s on 4 vCPUs (AMD EPYC 9R45).", "r²SCAN DFPT electron–phonon coupling with its ground state, Boltzmann resistivity and Eliashberg equations (12 atoms, 243 k-points, 9-point q-mesh, 4,608-point fine k- and q-mesh): 57 min on 60 vCPUs (AMD EPYC).", "Together these used 57 vCPU-hours."]}}